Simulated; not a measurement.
{"formula": "HfRh", "space_group": "Pm-3m", "property": "sound speeds, the Debye temperature, and rough estimates of the thermal conductivity", "method": {"name": "Christoffel's equation for sound, starting from the crystal as relaxed in MS2", "program": "VASP 6.6.1", "in_general": "The elastic constants, from strained cells in the ground state's own method, give the speeds and the Debye temperature. Cahill's model gives the conductivity of a glass, and Slack's formula a rough one for the crystal, with no scattering calculated and the anharmonicity guessed from Poisson's ratio. In our test on 51 measured crystals, with r²SCAN's elastic constants, Slack's was typically off by a factor of 2.6, either way. The ground state's own program gives the stresses. Our own scripts fit the elastic constants to them, and apply the published formulas."}, "structure": {"cell": {"a": 3.229}, "sites": [["Hf", "1a", 0, 0, 0], ["Rh", "1b", 0.5, 0.5, 0.5]], "relaxed_in": "MS2", "starting_structure": "a measured one from the Crystallography Open Database"}, "values": {"longitudinal_sound_speed_of_a_polycrystal_in_km/s": null, "shear_sound_speed_of_a_polycrystal_in_km/s": null, "Debye_mean_of_the_sound_speeds_in_km/s": null, "highest_sound_speed_in_any_direction_in_km/s": null, "lowest_sound_speed_in_any_direction_in_km/s": null, "acoustic_impedance_of_a_polycrystal_in_MRayl": null, "Debye_temperature_from_the_elastic_constants_in_K": null, "least_lattice_thermal_conductivity_at_300_K_by_Cahill's_model_in_W/(m_K)": null, "lattice_thermal_conductivity_at_300_K_by_Slack's_formula_in_W/(m_K)": null}, "notes_on_the_results": {"notes": ["Sound, from the elastic constants by VASP's MS2: there are no speeds to give.", "Elastic constants in GPa (atoms relaxed under strains of about 2%): C₁₁ = 185, C₁₂ = 204, C₄₄ = 61.0.", "The crystal is mechanically unstable, and has no moduli: a strain in the proportions ε₁ = ε₂ = −0.5, ε₃ = 1 lowers its energy."]}, "run_times": {"this_calculation": ["The learned potential PET-OMat, finite-difference Hessian to precondition DFT's relaxation, 2 runs (2 atoms): 1 s each on 4 vCPUs (AMD EPYC).", "VASP, MS2 relaxation in a fixed cell for the elastic constants, 2 runs (2 atoms, 25×25×25 k-mesh, 1 step): 10 to 14 min each on 16 vCPUs (AMD EPYC).", "Together these used 6.6 vCPU-hours."]}}